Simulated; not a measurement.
{"formula": "Tl2MnZr2Se6", "space_group": "C2/m", "property": "refractive index and optical absorption", "method": {"name": "r²SCAN+rVV10 by independent particles, moved to HSE06's gap, without excitons, local fields, phonons or spin–orbit coupling", "program": "dft", "known_error": "We have no test on magnets, and in our tests on 54 other crystals with direct gaps over 1.2 eV, it missed the refractive index measured below the gap by 3% on average."}, "notes": ["In a magnet one shift for all transitions is crude, and those within an ion's own shell, which colour many such crystals, are missing. If p, d or f levels of Tl form a band edge, spin–orbit coupling mixes them, which can brighten a weak or forbidden transition, though not one that parity forbids, and can shrink the spread between polarisations.", "Spin–orbit coupling, which is left out, narrows the band gap by an estimated 0.05 eV, and may move the onsets by as much.", "The onsets share the error of HSE06's gap. In our tests on 44 magnetic insulators of 3d metals, HSE06 missed the measured gap, mostly an edge of absorption, by 0.7 eV on average, and was usually too wide.", "The remaining notes are on the crystal's structure and ground state.", "Without a U, the gap in r²SCAN+rVV10 of a compound with moments on an open d shell can be several times too narrow.", "r²SCAN+rVV10 can choose the wrong magnetic order, or give one to a crystal that really has none."], "structure": {"cell": {"a": 6.684, "b": 11.551, "c": 8.052, "beta": 105.96}, "sites": [["Tl", "4g", 0, 0.1663, 0], ["Mn", "2c", 0, 0, 0.5], ["Zr", "4h", 0, 0.3324, 0.5], ["Se", "4i", 0.2718, 0, 0.3027], ["Se", "8j", 0.235, 0.1669, 0.6984]], "relaxed_in": "r²SCAN+rVV10", "starting_structure": "a calculated one from the Alexandria database"}, "values": {"refractive_index_at_long_wavelengths": 3.1, "electronic_permittivity": 9.62, "refractive_index_at_589_nm": 3.44, "refractive_index_at_589_nm_by_polarisation": {"nearly perpendicular to the ac plane": 3.22, "at 52° from a": 3.49, "at 36° from c": 3.64}, "birefringence_at_long_wavelengths": 0.073, "birefringence_at_589_nm": 0.42, "abbe_number": null, "onset_of_direct_absorption_at_1_per_μm_eV": 1.6, "onset_above_band_gap_eV": 0.34, "onset_of_direct_absorption_at_10_per_μm_eV": 1.87, "direct_absorption_at_589_nm_per_μm": 21, "efficiency_of_an_ideal_solar_cell_0.5_μm_thick_by_direct_absorption_percent": 23.3}, "ground_state": {"method": "r²SCAN+rVV10", "program": "dft", "energy_above_hull_meV_per_atom": 12, "magnetic_order": "antiferromagnetic"}, "notes_on_the_results": {"notes": ["Every transition is moved up by 0.37 eV, which makes the least direct gap 1.36 eV, as in HSE06. The band gap in HSE06 is 1.26 eV, and without phonons nothing is absorbed between the two.", "The transition across r²SCAN+rVV10's least direct gap is forbidden or nearly so: its Kane energy 2|p|²/m is under 0.01 eV. The first transition at that point whose mean Kane energy is 1 eV or more lies 0.62 eV higher.", "Some polarisation reaches 1 per μm at 1.56 eV, and at 1.65 eV all of them do, a spread of 0.10 eV. The first polarisation lies at 44° from a and the last at 10° from b, 81° apart.", "Up to 8 eV, the mean ε₂, smoothed by 0.1 eV, has peaks of 6.2 at 2.1 eV, 10 at 3.0 eV and 12 at 5.2 eV.", "Light of 589 nm lies above the direct gap, so the index there is the real part of a complex one, which we haven't tested and which can change fast with the wavelength. The mean index doesn't rise from 656 nm to 486, where it is 3.98 and 3.67, so it has no Abbe number.", "Sunlight (AM1.5G) offers 37.3 mA/cm² above the band gap of 1.26 eV, of which a film 500 nm thick on a mirror, with no reflection at its front, absorbs 26.6 by direct transitions. With only the radiative loss of a perfect absorber with that gap, a film's efficiency would be 23.3%."]}, "run_times": {"this_property": ["HSE06 single point with band energies (22 atoms, 18 k-points, bands at 11 k-points, spin-polarised): 3.3 min on 32 vCPUs (Intel Xeon).", "PBEsol+U single point (22 atoms, 6 k-points, spin-polarised): 17 s on 4 vCPUs (Intel Xeon).", "HSE06 single point (22 atoms, 18 k-points, spin-polarised): 1.9 min on 32 vCPUs (Intel Xeon).", "r²SCAN+rVV10 single point with independent-particle optics (22 atoms, 90 k-points, 298 bands, k·p interpolation between the k-points, spin-polarised): 5.4 min on 16 vCPUs (Intel Xeon).", "r²SCAN+rVV10 single point with independent-particle optics (22 atoms, 90 k-points, 1 k-point for the optics, 64 empty bands, spin-polarised): 5.3 min on 16 vCPUs (Intel Xeon).", "Together these used 5.7 vCPU-hours."]}}